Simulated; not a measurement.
{"formula": "Pt(SO4)2", "space_group": "C2/m", "property": "Seebeck coefficient against doping and temperature", "of": {"carriers": "electrons"}, "method": {"name": "Boltzmann equation at a constant relaxation time, on r²SCAN's bands with spin–orbit coupling and without rVV10", "program": "The DFT code and BoltzTraP2 26.3.1", "known_error": "In our only tests with gaps over 1 eV in r²SCAN, on three oxides and TiCoSb, whose gaps reach 2.2 eV, it fell short of all 14 measured coefficients, typically by a third."}, "notes": ["BoltzTraP2 interpolated the bands from 145 k-points that symmetry leaves distinct, and misses further points near the edges by about 1 meV.", "Each mass is that of one parabolic band with as many electrons and the same conductivity or Seebeck coefficient.", "The values without an axis are for grains of all orientations side by side. In so low a symmetry the axes are the conductivity's principal ones, which are found anew at each doping and temperature.", "While one sign of carrier conducts, the coefficient depends on how the relaxation time changes with energy, and not on its length. The second set of values has scattering in proportion to the density of states, which in doped crystals missed measurements by more, nearly always falling short, and sometimes had the wrong sign.", "Doping only moves the Fermi level in the static crystal's bands, which is crude at 10²¹ per cm³. Phonon drag and polarons are left out, and whether the crystal can be so doped or so heated isn't calculated.", "The remaining notes are on the crystal's structure and ground state.", "In our tests on compounds of Rh, Ir, Pd, Pt or Au with oxygen or a halogen, the gap in r²SCAN+rVV10 was typically 30 to 50% narrower than HSE06's, which may itself be too wide."], "caution": "Some of these results are doubtful; see the notes after them.", "values": {"net_doping_per_cm3": [1e+18, 1e+19, 1e+20, 1e+21], "seebeck_coefficient_microvolt_per_K": {"300 K": [-645, -447, -255, -100], "600 K": [-741, -543, -346, -159], "900 K": [-788, -589, -392, -197]}, "seebeck_coefficient_with_scattering_by_density_of_states_microvolt_per_K": {"300 K": [-571, -373, -182, -27], "600 K": [-672, -474, -277, -96], "900 K": [-731, -533, -336, -145]}, "seebeck_coefficient_by_axis_microvolt_per_K": {"best conducting": {"300 K": [-662, -464, -273, -119], "600 K": [-759, -561, -364, -175], "900 K": [-801, -603, -405, -209]}, "second": {"300 K": [-618, -420, -226, -49], "600 K": [-695, -497, -299, -106], "900 K": [-744, -545, -347, -152]}, "third": {"300 K": [-623, -425, -231, -56], "600 K": [-699, -501, -303, -109], "900 K": [-747, -549, -351, -155]}}, "conductivity_over_relaxation_time_1e18_per_ohm_m_s": {"300 K": [0.0084, 0.084, 0.8, 5.9], "600 K": [0.0051, 0.051, 0.5, 4.2], "900 K": [0.0035, 0.035, 0.34, 3.0]}, "conductivity_over_relaxation_time_by_axis_1e18_per_ohm_m_s": {"best conducting": {"300 K": [0.015, 0.15, 1.5, 12], "600 K": [0.011, 0.11, 1.1, 9.5], "900 K": [0.008, 0.08, 0.79, 7.2]}, "second": {"300 K": [0.0071, 0.071, 0.66, 3.6], "600 K": [0.0032, 0.032, 0.31, 2.1], "900 K": [0.0018, 0.018, 0.17, 1.3]}, "third": {"300 K": [0.0027, 0.027, 0.26, 1.5], "600 K": [0.0013, 0.013, 0.12, 0.86], "900 K": [0.00072, 0.0071, 0.07, 0.55]}}, "fermi_level_above_the_conduction_band_bottom_eV": {"300 K": [-0.13, -0.07, -0.01, 0.08], "600 K": [-0.33, -0.21, -0.09, 0.04], "900 K": [-0.56, -0.39, -0.21, -0.01]}, "conductivity_mass_in_electron_masses": {"300 K": [3.4, 3.4, 3.5, 4.8], "600 K": [5.5, 5.5, 5.6, 6.8], "900 K": [8.1, 8.1, 8.2, 9.3]}, "seebeck_mass_in_electron_masses": {"300 K": [3.2, 3.2, 3.3, 3.6], "600 K": [3.4, 3.4, 3.4, 3.3], "900 K": [3.3, 3.3, 3.2, 3.1]}, "highest_power_factor_over_relaxation_time_1e10_W_per_m_K2_s": {"300 K": 6.7, "600 K": 11, "900 K": 12}, "doping_at_that_power_factor_per_cm3": {"300 K": 4e+20, "600 K": 7e+20, "900 K": 1e+21}, "seebeck_coefficient_at_that_power_factor_microvolt_per_K": {"300 K": -154, "600 K": -182, "900 K": -197}, "gap_of_these_bands_eV": 2.28}, "structure": {"cell": {"a": 9.608, "b": 6.564, "c": 4.546, "beta": 100.89}, "sites": [["Pt", "2a", 0, 0, 0], ["S", "4i", 0.1972, 0, 0.6567], ["O", "4i", 0.1746, 0, 0.3194], ["O", "4i", 0.3455, 0, 0.7639], ["O", "8j", 0.115, 0.1759, 0.765]], "relaxed_in": "r²SCAN+rVV10", "starting_structure": "a calculated one from the Alexandria database"}, "ground_state": {"method": "r²SCAN+rVV10", "program": "dft", "energy_above_hull_meV_per_atom": 0, "magnetic_order": "none"}, "notes_on_the_results": {"notes": ["The bands have a gap of 2.28 eV, against a gap of 2.25 eV without spin–orbit coupling.", "Within 0.3 eV of their bottom, the conduction bands have minima at the zone-boundary point k = (1, 0, −0.5) (one valley). Here k is in the reciprocal axes of the conventional cell. Valleys with a barrier of under 15 meV between them count as one.", "The highest power factor is sought among the dopings of 10¹⁷ to 10²¹ per cm³ that give the coefficient the carriers' own sign, and leave the Fermi level within 0.5 eV of the gap. At 900 K it is still rising at one of those limits.", "The remaining notes are on the crystal's structure and ground state.", "Learned potentials relaxed some other structures of this formula and put them higher, and DFT didn't calculate them, so one may still be lower."]}, "run_times": {"this_property": ["r²SCAN single point, 2 runs (11 atoms): 7 s (64 k-points) and 14 s (288 k-points) on 4 vCPUs (AMD EPYC).", "r²SCAN single point with band energies (11 atoms, 64 k-points, bands at 142 k-points): 7 s on 16 vCPUs (AMD EPYC).", "r²SCAN single point with band energies, 2 runs (11 atoms, 64 k-points): 8 s (bands at 21 k-points) and 13 s (bands at 34 k-points) on 4 vCPUs (AMD EPYC).", "r²SCAN+SOC single point with band energies, 2 runs (11 atoms, 64 k-points): 13 s (bands at 89 k-points) and 14 s (bands at 96 k-points) on 16 vCPUs (AMD EPYC).", "BoltzTraP2, band interpolation and Boltzmann transport (11 atoms, 7 bands, 145 irreducible k-points): 5 s on 4 vCPUs (AMD EPYC).", "BoltzTraP2, band interpolation and search for valleys (11 atoms, 7 bands, 145 irreducible k-points): 3 s on 4 vCPUs (AMD EPYC).", "Together these used 12 vCPU-minutes."]}}